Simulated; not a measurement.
{"formula": "Ni2CuZn4", "space_group": "I4/mmm", "property": "optical response and colour of a metal", "method": {"name": "r²SCAN", "program": "dft", "known_error": "In our tests on 21 metals, its reflectance near 633 nm missed the measured one by 4 percentage points in the median, but by 19 to 28 in copper, TiN and AuAl₂, and in an earlier test by 38 in VN."}, "notes": ["The spectrum is that of independent particles, without local fields or spin–orbit coupling. The free electrons' damping isn't calculated, but taken as 0.1 eV. The transitions between bands are smeared by 0.1 eV, and their lifetimes, which would smooth peaks and dips, are left out.", "A reflectance is a flat surface's at normal incidence, and the colour is that of its mirror reflection in daylight. They and ε are means over polarisations. The film is free-standing and has that mean ε, and the sunlight is AM1.5G. The sphere is far smaller than the wavelength, and a value for a range is a mean over photon energy.", "The lowest plasmon is taken as the first energy at which ε₁ rises through zero with an ε₂ under 2, or under 5 if that zero is sharp. The strongest peak of energy loss can lie far higher. Over 8 eV ε₁ often grazes zero, so the plasmon can be many eV wide, and another zero could have counted. Its energy hasn't been tested against measurement."], "structure": {"cell": {"a": 5.773, "c": 5.512}, "sites": [["Ni", "4c", 0, 0.5, 0], ["Cu", "2a", 0, 0, 0], ["Zn", "8f", 0.25, 0.25, 0.25]], "relaxed_in": "r²SCAN", "starting_structure": "a calculated one from the Alexandria database"}, "values": {"unscreened_plasma_energy_of_free_electrons_eV": 5.69, "least_unscreened_plasma_energy_over_polarisations_eV": 4.32, "polarisation_of_plasmon_and_onset": "across c", "lowest_plasmon_eV": 13.26, "interband_onset_eV": null, "reflectance_percent": {"450 nm": 53, "550 nm": 57, "633 nm": 61, "650 nm": 61}, "permittivity_at_633_nm": {"ε1": -4.6, "ε2": 15}, "interband_ε2": {"0.5 eV": 70, "0.75 eV": 54, "1 eV": 30, "1.25 eV": 19, "1.5 eV": 12, "2 eV": 15, "3 eV": 11, "5 eV": 6.0}, "plasmonic_quality_−ε1/ε2_at_633_nm": 0.3, "colour_CIELAB": {"L*": 80, "a*": 2, "b*": 5, "C*": 5}, "sunlight_absorbed_by_an_opaque_piece_percent": 32, "daylight_through_a_10_nm_film_percent": 29, "width_of_hyperbolic_range_eV": 0.0, "absorption_of_a_small_sphere_in_water_um2_per_um3": {"400 to 700 nm": 20, "700 to 1350 nm": 4.4}, "mean_interband_ε2_from_800_to_2500_nm": 34}, "ground_state": {"method": "r²SCAN", "program": "dft", "energy_above_hull_meV_per_atom": 55, "magnetic_order": "none"}, "notes_on_the_results": {"notes": ["The free electrons' plasma energy is 5.69 eV (6.3 across c and 4.3 along c). The plasmon is given for light polarised across c, where the crystal conducts best. With the transitions between bands, the lowest plasmon lies at 13.26 eV, where that polarisation's ε₁ rises through zero and ε₂, with the free electrons' part, is 1.1.", "Up to 8 eV, the mean ε₂ of the transitions between bands has a local peak of 15 at 2.1 eV. For light polarised across c, the ε₂ of the transitions between bands is already over 1 at 0.3 eV, the lowest energy that is looked at, so no onset is given. A clear window, in which it stays under 1 just above the plasmon, is looked for only where the plasmon lies under 5 eV.", "At 633 nm, by axis, ε is −8.3 + 11i across c and 2.7 + 25i along c. Depending on the polarisation, it reflects 63% across c and 55% along c, a contrast of 8 points.", "The absorption of a small sphere of it in water has no strong, clear peak between 0.5 and 5 eV, but rises to 85 μm² per μm³ by 5 eV. The sphere's plasmon needs ε₁ near −3.5 and a small ε₂.", "From 1.65 eV to 2.04 eV, ε₁ is negative for one polarisation and positive for another. But to count as hyperbolic it has to be larger in size than ε₂ in both, and no such range is 0.05 eV wide. Within that stretch it comes nearest at 1.84 eV, where ε is −10 + 10i across c and 4.0 + 21i along c."]}, "run_times": {"this_property": ["r²SCAN single point with independent-particle optics (7 atoms, 9×9×9 k-mesh, 94 bands, k·p interpolation between the k-points): 82 s on 4 vCPUs (AMD EPYC)."]}}